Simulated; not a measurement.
{"formula": "MnF2", "space_group": "P4_2/mnm", "property": "the gap and the moments in a hybrid functional", "method": {"name": "a hybrid functional, starting from the crystal as relaxed in r²SCAN+U (U = 1.7 eV on Mn)", "program": "dft", "settings": {"hybrid": "B3LYP"}, "run_in": "B3LYP", "as_run": ["The DFT code calculated the crystal as relaxed in r²SCAN+U, with no atom moved and in its magnetic order, in B3LYP, which has 20% exact exchange at every range, with parameters fitted to molecules."], "in_general": "Bands and any moments are made self-consistent in the hybrid from the ground state's magnetic order, with atoms held and without spin–orbit coupling. The less a crystal screens, the more exact exchange it needs. In our tests against 125 nonmagnetic solids' measured gaps, HSE06 was mostly nearer where PBE0 gave under 5 eV, which averaged 0.5 too wide. PBE0 was nearer above. Beyond 6.5 eV both fell short. The DFT code gives the levels and the moments, and our own scripts find the band edges among them."}, "notes": ["The DFT code calculated the crystal as relaxed in r²SCAN+U, with no atom moved and in its magnetic order, in B3LYP, which has 20% exact exchange at every range, with parameters fitted to molecules."], "structure": {"cell": {"a": 4.887, "c": 3.319}, "sites": [["Mn", "2a", 0, 0, 0], ["F", "4f", 0.3051, 0.3051, 0]], "relaxed_in": "r²SCAN+U (U = 1.7 eV on Mn)", "starting_structure": "a measured one from the Crystallography Open Database"}, "values": {"band_gap_by_B3LYP_in_eV": 4.88}, "notes_on_the_results": {"notes": ["Band gap (B3LYP): 4.88 eV, indirect, from X to Γ. The least direct gap is 4.92 eV, at Γ. r²SCAN+U's own gap is 3.65 eV, and its least direct gap is 3.69 eV.", "Moments in B3LYP: Mn 4.25 (4.26 before) μB, with a net moment of 0.00 μB per formula unit."]}, "run_times": {"this_calculation": ["B3LYP single point with band energies (6 atoms, 64 k-points, bands at 2 k-points, spin-polarised): 15 s on 16 vCPUs (Intel Xeon)."]}}